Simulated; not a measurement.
{"formula": "SrIrGaAl3", "space_group": "Pmma", "property": "orbital make-up of the electronic states", "method": {"name": "r²SCAN, with Löwdin's projections of the states", "program": "our DFT code", "known_error": "In our tests on 61 crystals, our DFT code and VASP agreed within 0.05 eV on a centre and 1 point on a share nine times in ten, but another choice of orbitals often changes a share by 10 to 60% of itself, and typically moves a centre by 0.1 eV, or by 0.3 for an early metal's d and 0.7 for a metal's p."}, "notes": ["Our DFT code projects the states on free atoms' orbitals, made orthogonal by Löwdin's method, and our own script averages over energy, so counts and shares are approximate.", "A shell's centre is the mean energy of the middle 80% of its filled states, over all its element's atoms, and its marks are the means around their 10% and 90% points. Its count includes its share of the bonds, so a formally empty shell has one too.", "Energies are from the Fermi level, and states are counted down to −12 eV, or −17 for Ga 4s, Ga 4p and Al 3p. A shell may have gaps between its marks, so its centre is a mean and needn't be a level. Weight in a distant band can pull a mark far out, and the centre too.", "Densities of states are of both spins, and are converged to about 5%, except beside narrow peaks and in dips. Those at the Fermi level are averaged over about 0.1 eV, so beside a steep edge they take in its tail.", "The rest of the states lies in shells that aren't named, such as most elements' outer s, or in no orbital, as between the atoms. Most metals' empty p shells aren't projected on, so their neighbours' counts and shares take in part of that weight.", "The empty d shell of Sr is projected on for the shares, and not for the counts.", "The d shell of Sr is wide enough to take in part of the neighbours' states, so its weight at the Fermi level can be too high.", "These states are calculated without spin–orbit coupling, which would split Ir 5d."], "structure": {"cell": {"a": 7.839, "b": 4.126, "c": 7.313}, "sites": [["Sr", "2e", 0.25, 0, 0.3897], ["Ir", "2e", 0.25, 0, 0.8167], ["Ga", "2f", 0.25, 0.5, 0.0634], ["Al", "2a", 0, 0, 0], ["Al", "4j", 0.0728, 0.5, 0.7201]], "relaxed_in": "r²SCAN", "starting_structure": "a calculated one from the Open Quantum Materials Database"}, "values": {"filled_shells": {"Ir 5d": {"electrons_per_atom": 8.2, "centre_eV": -3.37, "lower_mark_eV": -5.3, "upper_mark_eV": -1.4}, "Ga 4s": {"electrons_per_atom": 1.1, "centre_eV": -6.28, "lower_mark_eV": -9.7, "upper_mark_eV": -2.0}, "Ga 4p": {"electrons_per_atom": 2.4, "centre_eV": -3.24, "lower_mark_eV": -7.6, "upper_mark_eV": -0.6}, "Al 3p": {"electrons_per_atom": 2.2, "centre_eV": -3.16, "lower_mark_eV": -7.6, "upper_mark_eV": -0.6}}, "states_at_the_fermi_level_per_eV_per_atom": 0.27, "mean_states_per_eV_per_atom_in_ranges_from_the_fermi_level": {"−1.5 to 0 eV": 0.46, "−0.3 to 0 eV": 0.34, "0 to 0.3 eV": 0.22, "0 to 1.5 eV": 0.17}, "shares_at_the_fermi_level_percent": {"Al 3p": 42, "Ga 4p": 17, "Sr 4d": 16, "Ir 5d": 15, "Ga 4s": 1, "the rest": 10}, "states_at_the_fermi_level_per_eV_per_atom_of_its_element": {"Sr 4d": 0.26, "Ir 5d": 0.24, "Ga 4s": 0.014, "Ga 4p": 0.28, "Al 3p": 0.22}}, "ground_state": {"method": "r²SCAN", "program": "our DFT code", "energy_above_hull_meV_per_atom": 86, "magnetic_order": "none"}, "notes_on_the_results": {"notes": ["Within 1.5 eV of the Fermi level the density of states, per eV and atom and averaged over about 0.1 eV, is highest (0.62) at −1.10 eV. Within 1.5 eV of the Fermi level it is lowest (0.067) at +0.95 eV."]}, "run_times": {"this_property": ["Our DFT code, r²SCAN single point with density of states, 2 runs (12 atoms, 225 k-points, 1,296-point k-mesh for the density of states): 20 to 56 s each on 16 vCPUs.", "Of these, the runs added for the analysis of the shells (methods run: r²SCAN) used 5.3 vCPU-minutes.", "Of these, the runs added for the analysis of the Fermi level (methods run: r²SCAN) used 15 vCPU-minutes.", "A calculation may also rest on runs that weren't added for it."]}}